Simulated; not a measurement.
{"formula": "Mg3Pd3Al", "space_group": "R-3m", "property": "Bader charges", "method": {"name": "r²SCAN, with Bader's analysis of the density", "program": "our DFT code", "known_error": "In our tests on over 100 crystals, our DFT code's and VASP's mean charges of an element differed by 0.01 e in the median, and by about 0.3 e at most, in perchlorates, where our DFT code's match a calculation with all the electrons."}, "notes": ["A Bader charge is not an oxidation state: in a salt it's usually smaller, and in an alloy it also counts how the atoms share the space.", "Our own script averages the atoms' charges, and gives any maximum of the density on a bond between two like atoms of a non-metal or metalloid to those atoms.", "Electrons between the atoms, as in an electride, count as an atom's unless the density has a maximum there."], "structure": {"cell": {"a": 8.671, "c": 5.516}, "sites": [["Mg", "9d", 0.5, 0, 0.5], ["Pd", "9e", 0.5, 0, 0], ["Al", "3b", 0, 0, 0.5]], "relaxed_in": "r²SCAN", "starting_structure": "a calculated one from the Alexandria database"}, "values": {"mean_charges_e": {"Mg": 1.55, "Pd": -1.96, "Al": 1.22}, "mean_basin_volumes_Å3": {"Mg": 6.2, "Pd": 29.6, "Al": 12.2}}, "ground_state": {"method": "r²SCAN", "program": "our DFT code", "energy_above_hull_meV_per_atom": 78, "magnetic_order": "none"}, "run_times": {"this_property": ["Our DFT code, r²SCAN single point with Bader charges (7 atoms, 9×9×9 k-mesh): 22 s on 4 vCPUs (AMD EPYC)."]}}